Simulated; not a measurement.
{"material": "amorphous SiO₂/largely crystalline HfO₂ with an oxide layer of Al", "family": "dipole layers between amorphous silica and largely crystalline hafnia", "design": {"dopant": "Al", "codopant": null, "share": 50}, "added_cations_1e14_per_cm2": {"Al": 7.26}, "method": "Learned potentials made this structure. NEP89 quenched the two films, and PET-MAD relaxed them, and then, with every mass set to 25 u, melted the middle of the stack at 5000 K, held it at 3200 K for 4.5 ps, cooled it to 1400 K in 9 ps and then to 100 K, and relaxed it. r²SCAN at 500 eV (PAW, Γ point, dipole correction) then relaxed it for up to 12 steps, towards 0.12 eV/Å. Atoms tagged 0 stayed where the potentials put them, and those tagged 2 moved as one body. The undoped stacks' and crystalline oxides' values were calculated beforehand in the DFT code, with the same PAW files. A threshold shift is the vacuum step of a blank, which is the same stack with a layer of HfO₂, less this stack's.", "check_against_measurements": "This method missed its check: for six elements, differences between mean shifts were 0.32 V off, where 0.25 was allowed and predicting no change gives 0.44. That supports a large change's direction, and not its size. The other quantities are unchecked. Measured with Al alone, in other stacks: +40 mV for each 10¹⁴/cm² (Suarez-Segovia et al., IEEE Electron Device Letters), and +0.12 V for 0.56 nm of its oxide (Zheng et al., IEEE Transactions on Electron Devices, 2022).", "limits": "There is no silicon channel, gate metal or fixed charge, and the layer was put at the interface by hand. The potentials have no explicit long-range electrostatics. PET-MAD's energies favour large dipoles more than r²SCAN's do, so it probably exaggerates differences between layers. The slab's free faces can set its gap. The melt's height is fixed by an assumed volume for each oxide, which the added thickness mostly repeats.", "note": "This is one small glass. Its step scatters from glass to glass by 0.6 to 1.2 V, depending on the layer, so only the mean of many is a prediction. A state's shares are as the DFT code divides it among the atoms, and another division would give other shares.", "zero_of_the_shifts": "The blank only adds HfO₂ to HfO₂, which should shift nothing, yet its vacuum step lies 0.26 ± 0.05 V from that of the stack with no layer, for an unknown cause. So the zero of these shifts is unsure by about that much, and those from the blank were mostly more negative than the measured ones.", "threshold_shift_of_all_cells_V": {"mean": 0.183, "standard_error": 0.08, "cells": 128, "mean_from_the_stack_with_no_layer": 0.448}, "r2SCAN": {"vacuum_step_hafnia_less_silica_eV": -2.833, "slab_gap_eV": 3.627, "highest_filled_state_shares": {"Si": 0.02, "O": 0.96, "Hf": 0.0, "Al": 0.02}, "lowest_empty_state_shares": {"Si": 0.0, "O": 0.39, "Hf": 0.61, "Al": 0.0}, "threshold_shift_V": 0.529, "largest_force_left_eV_per_angstrom": 0.054, "dopants": {"Al": {"effective_coordination_number": 4.23, "oxygen_bond_angstrom": 1.792, "share_of_its_oxygens_on_Si": 0.42, "share_of_its_oxygens_on_Hf": 0.65}}, "Si_O_Si_bridges": 39, "oxygens_on_one_Si": 18, "O_O_bonds": 0}, "structure_from_the_learned_potentials": {"cell_angstrom": [10.5, 10.5, 29.0], "elements": "Si O Si Si Si O O Si O O Si O O O O O Si O Si O O O O Si O Si Si O O O O Si O O O Si Si Si O O O Si Si Si Si O Si O O O O O O Si O O Si O O O O O O O O O Si O O Si O O Hf Hf O O O O Hf O Hf O O O O O O O Hf O O O O Hf Hf O O O Hf Hf O O Hf Hf O O O Hf O O O O O O O Hf Hf O Hf O O O O O O O O Hf O Hf O Hf Hf O O Hf O Hf O Hf O Hf Hf O Al Al O O O Al O O Al Al O Al O O O Al O O Al O", "tags": "00010100000110000111010101100011010000111011011010101100001101001110101121222121112211121121222212212221221122112221221111221112121121122122111111111111111111111111", "positions_angstrom": [[4.517, 4.554, 6.404], [3.075, 4.313, 7.098], [4.161, 9.939, 6.422], [5.621, 0.518, 11.444], [8.043, 7.101, 6.487], [4.353, 0.462, 10.414], [4.951, 3.144, 5.748], [3.866, 0.668, 8.902], [1.1, 3.578, 8.765], [8.564, 9.489, 8.853], [5.426, 1.963, 6.765], [9.568, 0.79, 10.765], [1.316, 3.029, 15.023], [9.339, 2.092, 8.493], [1.422, 2.11, 6.657], [8.844, 5.83, 5.891], [1.598, 0.598, 7.238], [3.182, 8.892, 13.562], [9.61, 9.771, 14.779], [6.995, 0.061, 10.654], [9.036, 8.365, 6.549], [4.869, 5.215, 12.036], [6.899, 2.22, 7.331], [5.102, 4.741, 13.544], [2.257, 0.732, 8.716], [5.223, 6.617, 11.296], [8.522, 10.104, 10.363], [7.51, 6.721, 7.985], [4.508, 1.939, 8.119], [8.569, 0.456, 6.596], [10.466, 9.62, 13.409], [10.346, 8.552, 12.211], [5.689, 4.797, 7.511], [9.218, 0.797, 15.036], [2.621, 10.382, 6.202], [6.006, 6.187, 8.284], [9.541, 4.578, 6.606], [8.461, 1.982, 7.112], [1.347, 8.369, 11.594], [5.722, 6.184, 9.844], [9.122, 8.866, 11.221], [9.264, 9.726, 7.386], [0.04, 3.215, 14.106], [1.047, 5.936, 16.479], [1.624, 3.633, 7.212], [0.158, 2.213, 12.841], [9.515, 2.122, 11.692], [5.227, 0.574, 5.95], [3.896, 7.576, 11.265], [0.638, 4.596, 6.347], [9.098, 3.273, 14.974], [5.017, 7.252, 7.563], [6.423, 7.321, 12.132], [2.699, 7.865, 12.34], [9.304, 4.631, 8.24], [4.519, 5.859, 5.414], [5.155, 7.275, 5.936], [0.322, 10.137, 7.431], [5.559, 1.989, 12.088], [10.43, 4.723, 13.479], [6.736, 7.377, 5.552], [5.337, 6.065, 14.517], [4.384, 8.617, 5.515], [4.37, 9.854, 8.061], [9.845, 7.128, 12.786], [9.736, 3.413, 10.695], [9.907, 6.129, 14.008], [8.979, 3.137, 6.09], [3.18, 8.196, 16.496], [10.008, 3.449, 9.125], [6.549, 1.832, 15.046], [0.248, 6.658, 15.267], [3.65, 2.827, 22.066], [1.679, 6.401, 19.523], [8.893, 1.416, 21.581], [3.652, 1.455, 23.541], [1.903, 3.945, 21.764], [1.967, 9.874, 18.136], [0.151, 2.83, 22.062], [7.109, 2.645, 19.853], [5.442, 1.1, 19.467], [10.454, 0.048, 19.353], [5.399, 1.416, 21.58], [3.648, 6.715, 23.511], [3.598, 7.541, 19.713], [8.81, 7.891, 17.977], [7.153, 7.751, 19.963], [1.905, 9.202, 21.752], [5.544, 6.338, 19.409], [6.603, 4.064, 13.739], [7.151, 4.276, 23.585], [0.129, 7.844, 19.912], [3.647, 4.273, 23.586], [0.154, 8.085, 22.032], [5.399, 5.423, 23.15], [8.899, 3.942, 21.77], [5.52, 10.034, 12.722], [3.656, 9.511, 23.57], [8.904, 0.16, 23.158], [0.121, 9.027, 17.937], [5.398, 3.943, 21.774], [0.153, 4.275, 23.579], [7.153, 8.082, 22.036], [8.2, 1.835, 16.325], [0.15, 6.715, 23.504], [5.396, 6.67, 21.558], [10.466, 5.177, 19.496], [8.937, 6.511, 19.482], [5.408, 9.2, 21.755], [1.903, 6.675, 21.554], [7.167, 10.472, 19.836], [3.807, 2.506, 19.819], [7.148, 1.457, 23.542], [0.155, 9.513, 23.57], [0.153, 1.456, 23.531], [8.865, 1.298, 19.46], [3.655, 8.082, 22.034], [7.148, 6.715, 23.513], [3.623, 7.208, 14.923], [2.616, 4.968, 18.784], [5.351, 8.509, 14.89], [3.724, 10.492, 19.716], [8.895, 6.671, 21.555], [7.157, 9.512, 23.576], [1.795, 2.555, 18.195], [9.239, 2.622, 17.936], [0.092, 2.524, 20.012], [1.902, 5.423, 23.143], [8.359, 0.16, 17.608], [7.148, 2.829, 22.067], [7.3, 3.998, 16.66], [7.142, 9.104, 18.334], [8.9, 5.423, 23.145], [5.099, 4.54, 18.606], [7.384, 5.302, 19.123], [5.406, 0.161, 23.159], [1.906, 1.419, 21.579], [6.876, 7.633, 13.995], [8.903, 9.2, 21.753], [1.906, 0.161, 23.156], [6.046, 2.069, 17.667], [1.876, 1.018, 19.458], [3.82, 8.978, 18.169], [3.976, 3.785, 14.088], [2.818, 3.761, 15.374], [4.524, 9.938, 14.142], [4.18, 0.624, 15.309], [8.295, 6.039, 14.534], [2.53, 6.585, 13.317], [7.761, 4.448, 15.081], [5.607, 7.637, 17.943], [1.115, 7.11, 17.654], [3.5, 3.544, 18.366], [5.064, 1.852, 16.106], [3.86, 3.082, 16.644], [6.708, 3.757, 18.34], [8.162, 2.167, 12.489], [10.492, 9.32, 16.045], [2.544, 5.523, 15.873], [0.259, 3.578, 18.449], [5.438, 10.153, 17.885], [0.289, 4.66, 17.017], [6.703, 2.311, 13.316], [8.254, 8.878, 14.589]]}, "structure_after_r2SCAN": {"cell_angstrom": [10.5, 10.5, 29.0], "elements": "Si O Si Si Si O O Si O O Si O O O O O Si O Si O O O O Si O Si Si O O O O Si O O O Si Si Si O O O Si Si Si Si O Si O O O O O O Si O O Si O O O O O O O O O Si O O Si O O Hf Hf O O O O Hf O Hf O O O O O O O Hf O O O O Hf Hf O O O Hf Hf O O Hf Hf O O O Hf O O O O O O O Hf Hf O Hf O O O O O O O O Hf O Hf O Hf Hf O O Hf O Hf O Hf O Hf Hf O Al Al O O O Al O O Al Al O Al O O O Al O O Al O", "tags": "00010100000110000111010101100011010000111011011010101100001101001110101121222121112211121121222212212221221122112221221111221112121121122122111111111111111111111111", "positions_angstrom": [[4.517, 4.554, 6.404], [3.075, 4.313, 7.098], [4.161, 9.939, 6.422], [5.592, 0.412, 11.468], [8.043, 7.101, 6.487], [4.356, 0.436, 10.408], [4.951, 3.144, 5.748], [3.866, 0.668, 8.902], [1.1, 3.578, 8.765], [8.564, 9.489, 8.853], [5.426, 1.963, 6.765], [9.55, 0.723, 10.776], [1.275, 2.888, 15.038], [9.339, 2.092, 8.493], [1.422, 2.11, 6.657], [8.844, 5.83, 5.891], [1.598, 0.598, 7.238], [3.126, 8.696, 13.612], [9.567, 9.591, 14.848], [6.99, -0.05, 10.726], [9.036, 8.365, 6.549], [4.909, 5.051, 12.06], [6.899, 2.22, 7.331], [5.099, 4.579, 13.578], [2.257, 0.732, 8.716], [5.206, 6.477, 11.326], [8.518, 10.027, 10.385], [7.51, 6.721, 7.985], [4.508, 1.939, 8.119], [8.569, 0.456, 6.596], [10.44, 9.446, 13.49], [10.29, 8.398, 12.272], [5.689, 4.797, 7.511], [9.231, 0.629, 15.121], [2.621, 10.382, 6.202], [6.006, 6.187, 8.284], [9.541, 4.578, 6.606], [8.461, 1.982, 7.112], [1.284, 8.142, 11.67], [5.713, 6.143, 9.851], [9.12, 8.782, 11.247], [9.264, 9.726, 7.386], [-0.016, 3.065, 14.139], [1.007, 5.689, 16.541], [1.624, 3.633, 7.212], [0.144, 2.101, 12.851], [9.507, 2.06, 11.687], [5.227, 0.574, 5.95], [3.846, 7.384, 11.331], [0.638, 4.596, 6.347], [9.058, 3.097, 15.051], [5.017, 7.252, 7.563], [6.388, 7.188, 12.192], [2.648, 7.656, 12.403], [9.304, 4.631, 8.24], [4.519, 5.859, 5.414], [5.155, 7.275, 5.936], [0.322, 10.137, 7.431], [5.562, 1.867, 12.153], [10.325, 4.576, 13.519], [6.736, 7.377, 5.552], [5.314, 5.899, 14.562], [4.384, 8.617, 5.515], [4.37, 9.854, 8.061], [9.721, 7.008, 12.894], [9.735, 3.359, 10.704], [9.819, 5.971, 14.087], [8.979, 3.137, 6.09], [3.108, 7.985, 16.558], [10.008, 3.449, 9.125], [6.511, 1.634, 15.094], [0.198, 6.433, 15.351], [3.535, 2.488, 22.15], [1.574, 6.097, 19.604], [8.778, 1.077, 21.665], [3.537, 1.116, 23.624], [1.788, 3.606, 21.848], [1.868, 9.602, 18.227], [0.036, 2.491, 22.146], [6.999, 2.349, 19.929], [5.337, 0.813, 19.535], [10.334, -0.253, 19.422], [5.284, 1.077, 21.664], [3.533, 6.375, 23.595], [3.494, 7.24, 19.805], [8.713, 7.624, 18.07], [7.04, 7.448, 20.042], [1.79, 8.862, 21.836], [5.43, 6.048, 19.482], [6.584, 3.894, 13.825], [7.036, 3.936, 23.669], [0.019, 7.534, 20.003], [3.532, 3.933, 23.67], [0.039, 7.746, 22.116], [5.284, 5.084, 23.234], [8.784, 3.603, 21.854], [5.416, 9.901, 12.716], [3.541, 9.172, 23.654], [8.788, -0.179, 23.242], [0.045, 8.73, 18.01], [5.283, 3.604, 21.858], [0.038, 3.936, 23.663], [7.038, 7.742, 22.12], [8.146, 1.616, 16.383], [0.035, 6.376, 23.588], [5.281, 6.331, 21.642], [10.354, 4.883, 19.572], [8.822, 6.222, 19.561], [5.293, 8.86, 21.839], [1.788, 6.335, 21.638], [7.067, 10.179, 19.922], [3.703, 2.206, 19.884], [7.033, 1.118, 23.626], [0.04, 9.173, 23.654], [0.038, 1.117, 23.615], [8.761, 1.017, 19.524], [3.54, 7.743, 22.118], [7.033, 6.376, 23.597], [3.589, 7.035, 14.976], [2.524, 4.661, 18.899], [5.298, 8.35, 14.916], [3.621, 10.196, 19.809], [8.78, 6.332, 21.639], [7.042, 9.172, 23.66], [1.706, 2.267, 18.271], [9.158, 2.372, 18.025], [-0.0, 2.219, 20.089], [1.787, 5.084, 23.227], [8.212, -0.068, 17.674], [7.033, 2.489, 22.151], [7.233, 3.755, 16.743], [7.042, 8.838, 18.414], [8.785, 5.083, 23.229], [5.0, 4.249, 18.689], [7.279, 5.011, 19.204], [5.291, -0.179, 23.243], [1.791, 1.079, 21.663], [6.832, 7.47, 14.048], [8.788, 8.861, 21.837], [1.791, -0.178, 23.24], [5.933, 1.814, 17.733], [1.767, 0.728, 19.528], [3.719, 8.695, 18.264], [3.967, 3.633, 14.135], [2.79, 3.582, 15.398], [4.46, 9.771, 14.148], [4.123, 0.431, 15.342], [8.228, 5.876, 14.657], [2.495, 6.38, 13.391], [7.715, 4.266, 15.181], [5.509, 7.353, 18.026], [1.069, 6.847, 17.74], [3.401, 3.251, 18.426], [5.0, 1.649, 16.142], [3.774, 2.86, 16.691], [6.609, 3.479, 18.41], [8.168, 2.102, 12.52], [10.387, 9.08, 16.136], [2.511, 5.32, 15.948], [0.181, 3.313, 18.524], [5.334, 9.874, 17.98], [0.261, 4.414, 17.103], [6.717, 2.153, 13.368], [8.181, 8.753, 14.646]]}, "run_times": ["melt and quench of 2 cells with the learned potential PET-MAD, 64 runs (164 atoms): 2,243 to 5,578 s each on 4 vCPUs (AMD EPYC, Intel Xeon).", "r²SCAN relaxation, 128 runs (164 atoms): 92 to 671 s each on 16 vCPUs (AMD EPYC, Intel Xeon).", "HSE06 single point, 4 runs (164 atoms): 344 to 856 s each on 16 vCPUs (AMD EPYC, Intel Xeon)."]}